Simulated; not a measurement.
{"formula": "BaNi2InSn", "space_group": "P4/nmm", "property": "Mössbauer parameters", "of": {"nucleus": "119Sn"}, "method": {"name": "r²SCAN", "program": "dft", "known_error": "In our tests its isomer shifts missed 27 measured ones by 0.12 mm/s on average, and its splittings were typically a quarter off, and too large for tin(II)."}, "notes": ["The parameters are for atoms at rest. Velocities are for the γ ray of 23.87 keV. The splitting has the sign of eQVzz, for the excited level's tabulated quadrupole moment Q of −132 mb (Stone, IAEA, INDC(NDS)-0833, 2021).", "The isomer shift is against CaSnO₃ or SnO₂, from the density at the nucleus by a straight line that is fitted to the measured shifts of 27 sites. How well it ranks similar crystals hasn't been tested.", "Spin–orbit coupling is left out, which can move the gradients at and beside In and Sn. In our tests it moved some heavy elements' by next to nothing, and Bi's in Bi₂Se₃ by over half."], "values": {"sites": {"Sn": {"isomer_shift_mm_per_s": 1.85, "quadrupole_splitting_mm_per_s": -0.07, "Vzz_1e21_V_per_m2": 0.88, "asymmetry": 0, "Vzz_axis": "along c (towards a neighbouring Ni)"}}}, "structure": {"origin_choice": 2, "cell": {"a": 4.579, "c": 10.621}, "sites": [["Ba", "2c", 0.25, 0.25, 0.2418], ["Ni", "2a", 0.75, 0.25, 0], ["Ni", "2c", 0.25, 0.25, 0.6332], ["In", "2b", 0.75, 0.25, 0.5], ["Sn", "2c", 0.25, 0.25, 0.8876]], "relaxed_in": "r²SCAN", "starting_structure": "a calculated one from the Open Quantum Materials Database"}, "ground_state": {"method": "r²SCAN", "program": "dft", "energy_above_hull_meV_per_atom": 134, "magnetic_order": "none"}, "notes_on_the_results": {"notes": ["By Löwdin's projections, Sn's valence shell holds 1.42 s and 2.98 p electrons, of which the p orbital along the axis of Vzz holds 1.00 electrons, and the two across it 0.99 each on average. These counts move charge from anions to cations, so they compare only between sites with like neighbours, and to about 0.03 electron. In our tests an imbalance of under 0.2 electron followed the gradient poorly. In a few test crystals an s electron was worth about +3.6 mm/s of shift, and a p electron −0.4."]}, "run_times": {"this_property": ["r²SCAN single point with electric field gradients (10 atoms, 1,800 k-points): 26 s on 16 vCPUs (Intel Xeon).", "r²SCAN single point with electric field gradients (10 atoms, 784 k-points): 50 s on 4 vCPUs (AMD EPYC).", "r²SCAN single point (10 atoms, 384 k-points): 40 s on 4 vCPUs (AMD EPYC).", "Together these used 13 vCPU-minutes."]}}